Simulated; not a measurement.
{"material": "Tl(0001) on Ti-ended Ti₂AlC(0001) (211 MAX structure)", "family": "metal films on conducting carbides and nitrides", "design": {"metal": "Tl(0001)", "substrate": "Ti2AlC(0001):Ti"}, "interface": "Tl(0001) on Ti-ended Ti₂AlC(0001) (211 MAX structure)", "metal_structure": "hcp", "model": "A clean film on a clean face, at 0 K. It is strained to a common cell with at least six of its atoms to a layer, and never to a smaller one or a multiple of that, even where the two lattices match, so it usually meets the face at many different sites. The work of adhesion is the work to part them, or twice the metal's surface energy if that is less. The contact angle follows from it by the Young–Dupré equation.", "method": "r²SCAN+rVV10 with PAW at 450 eV, in the DFT code. The learned potential PET-MAD searched for the face's reconstruction and the film's placing, and DFT relaxed the lowest that it found, with the ceramic's lower half held and the film's outer layers rigid. There is no dipole correction. Each material's crystal and surface energy, and an insulator's band edges, were calculated once beforehand, and aren't among this design's timed runs.", "check_against_measurements": {"summary": "The work of adhesion was compared with published wetting, mostly read at second hand (Samsonov 1980, Xiao 1996, Nicholas 1998, Frage 2002, and others). Nearly all is of liquid drops, whose works were divided by 0.78, the median ratio of the liquids' measured tensions to the calculated surface energies. Only six pairs on these crystals were scored, too few for a verdict. Changes between Ag, Cu, Co and Ni on TiN were 0.89 J/m² off, against 1.68 for predicting none. The one change of substrate was 2.7 J/m² off, against a single doubtful angle for Co on ZrN, so the least change is supported only for a change of metal. On TiN and TiC, Ag, Cu, Co and Sn came out 0.5 to 1.2 J/m² too high. Pairs that reacted in the laboratory or were disputed were left out, though some are allowed here, such as Co on TiC. The angle was not scored, and the height is unchecked. Those six are all on the rock salt structure. Two that were found later, Cu on Mo₂C and Ag on Ti₂SnC, were missed by 0.1 and 0.2 J/m². The second was calculated to wet fully, so its value is just twice silver's surface energy. The other structures are unchecked, as are films of Sb, Bi and compounds.", "properties": {"work of adhesion": {"bar": "missed, with an error in a change of 1.30 J/m² where at most 0.45 was allowed, on 4 independent changes where 8 were needed", "least_change_taken_as_resolved": "1.5 J/m²"}}}, "warnings": ["This face's ending names its highest atoms, or an ionic crystal's highest cation, which needn't make up its whole outer plane."], "work_of_adhesion_J_per_m2": 0.94, "work_to_part_J_per_m2": 2.36, "work_to_part_before_sides_relax_J_per_m2": 2.57, "work_to_part_by_PET_MAD_J_per_m2": 2.16, "given_back_as_sides_relax_J_per_m2": {"film": 0.2, "ceramic": 0.01}, "contact_angle_degrees": 0, "metal_surface_energy_J_per_m2": 0.47, "ceramic_surface_energy_mean_of_both_faces_J_per_m2": 2.33, "first_layer_above_highest_ceramic_atom_angstrom": 2.51, "first_layer_to_nearest_ceramic_atom": {"Tl–Al": {"least_angstrom": 7.19, "mean_angstrom": 7.21, "film_atoms": 7, "film_atoms_near_the_least": 7, "near_means_within_angstrom": 0.35}, "Tl–Ti": {"least_angstrom": 2.79, "mean_angstrom": 2.87, "film_atoms": 7, "film_atoms_near_the_least": 7, "near_means_within_angstrom": 0.35}, "Tl–C": {"least_angstrom": 3.64, "mean_angstrom": 3.8, "film_atoms": 7, "film_atoms_near_the_least": 7, "near_means_within_angstrom": 0.35}}, "in_the_top_angstrom_of_a_cell_of_the_bare_face": "1 Ti", "area_angstrom2": 72.5, "film_principal_strains": [-0.009, -0.009], "angle_as_laid_between_film_shortest_in_plane_bond_and_face_shortest_repeat_degrees": 19.1, "k_mesh": [3, 3, 1], "crystals": ["Ti₂AlC is indexed in P63/mmc, with a = 3.049 Å, c = 13.687 Å, as DFT relaxed it. It started from the Materials Project's entry mp-12990, which PET-MAD relaxed first."], "structure_relaxed_by_PET_MAD": {"cell_angstrom": [[-4.574, 7.923, 0.0], [-9.148, 0.0, 0.0], [0.0, 0.0, 33.344]], "elements": ["Al", "Al", "Al", "Al", "Al", "Al", "Al", "Al", "Al", "Ti", "Ti", "Ti", "Ti", "Ti", "Ti", "Ti", "Ti", "Ti", "C", "C", "C", "C", "C", "C", "C", "C", "C", "Ti", "Ti", "Ti", "Ti", "Ti", "Ti", "Ti", "Ti", "Ti", "Al", "Al", "Al", "Al", "Al", "Al", "Al", "Al", "Al", "Ti", "Ti", "Ti", "Ti", "Ti", "Ti", "Ti", "Ti", "Ti", "C", "C", "C", "C", "C", "C", "C", "C", "C", "Ti", "Ti", "Ti", "Ti", "Ti", "Ti", "Ti", "Ti", "Ti", "Tl", "Tl", "Tl", "Tl", "Tl", "Tl", "Tl", "Tl", "Tl", "Tl", "Tl", "Tl", "Tl", "Tl", "Tl", "Tl", "Tl", "Tl", "Tl", "Tl", "Tl", "Tl", "Tl", "Tl", "Tl", "Tl", "Tl", "Tl"], "positions_angstrom": [[-3.05, 1.76, 5.5], [-6.099, 1.76, 5.5], [-9.149, 1.76, 5.5], [-4.574, 4.401, 5.5], [-7.624, 4.401, 5.5], [-10.673, 4.401, 5.5], [-6.099, 7.042, 5.5], [-9.149, 7.042, 5.5], [-12.198, 7.042, 5.5], [-1.525, 0.88, 7.73], [-4.575, 0.88, 7.73], [-7.624, 0.88, 7.73], [-3.05, 3.521, 7.73], [-6.099, 3.521, 7.73], [-9.149, 3.521, 7.73], [-4.575, 6.162, 7.73], [-7.624, 6.162, 7.73], [-10.674, 6.162, 7.73], [-4.574, 7.922, 8.892], [-7.624, 7.922, 8.892], [-10.673, 7.922, 8.892], [-1.525, 2.641, 8.892], [-4.574, 2.641, 8.892], [-7.624, 2.641, 8.892], [-3.05, 5.282, 8.892], [-6.099, 5.282, 8.892], [-9.149, 5.282, 8.892], [-3.049, 1.76, 10.03], [-6.099, 1.76, 10.03], [-9.148, 1.76, 10.03], [-4.574, 4.401, 10.03], [-7.624, 4.401, 10.03], [-10.673, 4.401, 10.03], [-6.099, 7.042, 10.03], [-9.148, 7.042, 10.03], [-12.198, 7.042, 10.03], [-1.522, 0.879, 12.307], [-4.573, 0.875, 12.306], [-7.624, 0.881, 12.306], [-3.051, 3.521, 12.306], [-6.103, 3.522, 12.308], [-9.146, 3.524, 12.308], [-4.576, 6.161, 12.307], [-7.621, 6.159, 12.308], [-10.671, 6.16, 12.306], [-3.044, 1.75, 14.579], [-6.09, 1.751, 14.577], [-9.141, 1.764, 14.581], [-4.583, 4.392, 14.58], [-7.62, 4.398, 14.589], [-10.676, 4.394, 14.58], [-6.093, 7.037, 14.583], [-9.137, 7.025, 14.582], [-12.196, 7.035, 14.577], [0.009, 0.011, 15.73], [-3.031, -0.011, 15.725], [-6.082, -0.022, 15.728], [-1.526, 2.64, 15.716], [-4.569, 2.621, 15.719], [-7.609, 2.64, 15.738], [-3.069, 5.268, 15.721], [-6.1, 5.278, 15.751], [-9.151, 5.266, 15.746], [-1.511, 0.896, 16.87], [-4.554, 0.847, 16.859], [-7.589, 0.878, 16.833], [-3.067, 3.51, 16.867], [-6.076, 3.511, 16.873], [-9.146, 3.504, 16.873], [-4.586, 6.183, 16.853], [-7.633, 6.156, 16.881], [-10.698, 6.132, 16.843], [-9.938, 6.754, 19.492], [-12.937, 8.687, 19.529], [-15.913, 7.491, 19.387], [-15.306, 11.022, 19.386], [-9.588, 10.023, 19.405], [-17.775, 13.121, 19.46], [-12.137, 12.162, 19.355], [-8.315, 5.958, 22.151], [-11.026, 8.254, 22.222], [-14.25, 7.054, 22.189], [-13.624, 10.541, 22.158], [-16.875, 9.345, 22.034], [-16.168, 12.758, 22.18], [-10.364, 11.632, 22.122], [-10.908, 6.306, 25.086], [-13.522, 8.57, 25.086], [-16.79, 7.438, 25.086], [-16.136, 10.833, 25.086], [-10.255, 9.702, 25.086], [-18.75, 13.097, 25.086], [-12.869, 11.965, 25.086], [-8.948, 5.929, 27.844], [-11.562, 8.192, 27.844], [-14.829, 7.061, 27.844], [-14.176, 10.456, 27.844], [-17.443, 9.324, 27.844], [-16.79, 12.72, 27.844], [-10.908, 11.588, 27.844]]}, "structure_relaxed_by_DFT": {"cell_angstrom": [[-4.574, 7.923, 0.0], [-9.148, 0.0, 0.0], [0.0, 0.0, 33.344]], "elements": ["Al", "Al", "Al", "Al", "Al", "Al", "Al", "Al", "Al", "Ti", "Ti", "Ti", "Ti", "Ti", "Ti", "Ti", "Ti", "Ti", "C", "C", "C", "C", "C", "C", "C", "C", "C", "Ti", "Ti", "Ti", "Ti", "Ti", "Ti", "Ti", "Ti", "Ti", "Al", "Al", "Al", "Al", "Al", "Al", "Al", "Al", "Al", "Ti", "Ti", "Ti", "Ti", "Ti", "Ti", "Ti", "Ti", "Ti", "C", "C", "C", "C", "C", "C", "C", "C", "C", "Ti", "Ti", "Ti", "Ti", "Ti", "Ti", "Ti", "Ti", "Ti", "Tl", "Tl", "Tl", "Tl", "Tl", "Tl", "Tl", "Tl", "Tl", "Tl", "Tl", "Tl", "Tl", "Tl", "Tl", "Tl", "Tl", "Tl", "Tl", "Tl", "Tl", "Tl", "Tl", "Tl", "Tl", "Tl", "Tl", "Tl"], "positions_angstrom": [[-3.05, 1.76, 5.5], [-6.099, 1.76, 5.5], [-9.149, 1.76, 5.5], [-4.574, 4.401, 5.5], [-7.624, 4.401, 5.5], [-10.673, 4.401, 5.5], [-6.099, 7.042, 5.5], [-9.149, 7.042, 5.5], [-12.198, 7.042, 5.5], [-1.525, 0.88, 7.73], [-4.575, 0.88, 7.73], [-7.624, 0.88, 7.73], [-3.05, 3.521, 7.73], [-6.099, 3.521, 7.73], [-9.149, 3.521, 7.73], [-4.575, 6.162, 7.73], [-7.624, 6.162, 7.73], [-10.674, 6.162, 7.73], [-4.574, 7.922, 8.892], [-7.624, 7.922, 8.892], [-10.673, 7.922, 8.892], [-1.525, 2.641, 8.892], [-4.574, 2.641, 8.892], [-7.624, 2.641, 8.892], [-3.05, 5.282, 8.892], [-6.099, 5.282, 8.892], [-9.149, 5.282, 8.892], [-3.049, 1.76, 10.03], [-6.099, 1.76, 10.03], [-9.148, 1.76, 10.03], [-4.574, 4.401, 10.03], [-7.624, 4.401, 10.03], [-10.673, 4.401, 10.03], [-6.099, 7.042, 10.03], [-9.148, 7.042, 10.03], [-12.198, 7.042, 10.03], [-1.525, 0.88, 12.32], [-4.575, 0.878, 12.319], [-7.626, 0.882, 12.318], [-3.057, 3.52, 12.319], [-6.107, 3.521, 12.321], [-9.148, 3.528, 12.32], [-4.579, 6.16, 12.319], [-7.622, 6.159, 12.322], [-10.673, 6.163, 12.318], [-3.053, 1.758, 14.599], [-6.096, 1.761, 14.594], [-9.148, 1.771, 14.592], [-4.593, 4.4, 14.599], [-7.627, 4.404, 14.609], [-10.683, 4.399, 14.593], [-6.105, 7.044, 14.6], [-9.146, 7.033, 14.596], [-12.205, 7.042, 14.585], [-0.001, 0.018, 15.754], [-3.046, -0.002, 15.764], [-6.092, -0.012, 15.754], [-1.533, 2.645, 15.746], [-4.577, 2.633, 15.757], [-7.618, 2.644, 15.772], [-3.077, 5.277, 15.749], [-6.11, 5.287, 15.783], [-9.162, 5.274, 15.774], [-1.518, 0.9, 16.882], [-4.567, 0.858, 16.876], [-7.599, 0.881, 16.846], [-3.069, 3.523, 16.88], [-6.088, 3.521, 16.894], [-9.156, 3.51, 16.882], [-4.596, 6.193, 16.866], [-7.648, 6.161, 16.896], [-10.708, 6.139, 16.853], [-9.917, 6.833, 19.44], [-12.995, 8.612, 19.501], [-15.913, 7.444, 19.384], [-15.299, 11.002, 19.362], [-9.675, 10.049, 19.389], [-17.696, 13.094, 19.416], [-12.165, 12.174, 19.368], [-8.283, 5.999, 22.094], [-10.996, 8.303, 22.137], [-14.187, 7.009, 22.125], [-13.551, 10.557, 22.093], [-16.829, 9.375, 21.962], [-16.05, 12.805, 22.099], [-10.305, 11.68, 22.083], [-10.923, 6.298, 24.968], [-13.537, 8.562, 24.968], [-16.804, 7.43, 24.968], [-16.151, 10.825, 24.968], [-10.27, 9.694, 24.968], [-18.765, 13.089, 24.968], [-12.884, 11.957, 24.968], [-8.963, 5.921, 27.726], [-11.577, 8.184, 27.726], [-14.844, 7.053, 27.726], [-14.19, 10.448, 27.726], [-17.458, 9.316, 27.726], [-16.804, 12.712, 27.726], [-10.923, 11.58, 27.726]]}, "work_of_adhesion_is_capped": "The calculated work to part is larger than the metal's own work of cohesion, so the work of adhesion is the latter. The work to part is the interface's, and a margin of under about 0.1 J/m² doesn't settle which would break first.", "run_times": ["search of a film's placings with PET-MAD (100 atoms): 47 s on 16 vCPUs (AMD EPYC).", "r²SCAN+rVV10 relaxation of a slab, 5 runs (28 to 100 atoms): 39 to 163 s each on 16 vCPUs (AMD EPYC)."]}